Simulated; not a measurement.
{"formula": "YSe2", "space_group": "P2_1/c", "property": "relaxed structure and formation energy", "method": {"name": "r²SCAN", "program": "dft", "known_error": "On compounds other than oxides and halides in our tests, it missed measured formation enthalpies by 0.06 eV per atom and volumes by 1.6% on average. Its competing phases and elements may have used any of our builds. Put on one zero, their energies agreed within 0.13 meV per atom in nine of ten, but about one magnetic run in fifty ended in another state."}, "notes": ["A learned potential took the relaxation's first steps, and DFT finished it. No distortion of lower symmetry was looked for, except any that an order of spins or orbitals brings, so the crystal may be unstable against one.", "The hull is built from a list of measured and predicted phases of these elements, in the same method. Most of those were relaxed by a learned potential and then loosely by DFT, which in a few left the potential's cell as it was.", "In our tests the cohesive energies of 22 transition metals missed by 0.4 eV per atom on average, and a compound carries its elements' errors in proportion.", "A label such as Se1 counts that element's sites, in the structure's order.", "The formation energy is relative to hcp Y (ferromagnetic in r²SCAN, unlike the real metal; the moments lower that metal by about 40 meV per Y atom) and trigonal Se."], "caution": "Some of these results are doubtful; see the notes after them.", "structure": {"cell": {"a": 8.275, "b": 4.084, "c": 8.26, "beta": 90.18}, "sites": [["Y", "4e", 0.2256, 0.221, 0.3733], ["Se", "4e", 0.1299, 0.742, 0.1255], ["Se", "4e", 0.4973, 0.6867, 0.3807]], "relaxed_in": "r²SCAN", "before_relaxation": {"source": "a calculated one from the Alexandria database", "space_group": "P2_1/c", "cell": {"a": 8.333, "b": 4.077, "c": 8.251, "beta": 90.1}, "sites": [["Y", "4e", 0.2259, 0.2278, 0.3741], ["Se", "4e", 0.1296, 0.7446, 0.1252], ["Se", "4e", 0.4985, 0.6982, 0.3787]]}}, "values": {"formation_energy_eV_per_atom": -1.809, "energy_above_hull_meV_per_atom": 23, "cohesive_energy_eV_per_atom": 4.87, "band_gap_eV": 0.29, "gap_is_direct": false, "least_direct_gap_eV": 1.21, "density_g_per_cm3": 5.87, "volume_Å3_per_atom": 23.26, "magnetic_order": "none", "dimensions_of_bonding": 3, "is_polar": false, "nearest_neighbours_Å": {"Se–Se": 2.49, "Y–Se": 2.92}, "neighbours": {"Y": "9 Se at 2.92 to 3.13 Å", "Se1": "5 Y at 2.92 to 3.13 Å", "Se2": "3 Se (1 at 2.49 and 2 at 2.97 Å) and 4 Y at 2.95 to 3.13 Å"}, "lowest_mixture_of_other_formulas": [{"formula": "Y2Se3", "space_group": "Fddd", "share_of_atoms": 0.833, "formation_energy_eV_per_atom": -2.198, "structure_is_from": "the Materials Project"}, {"formula": "Se", "share_of_atoms": 0.167}], "energy_above_that_mixture_meV_per_atom": 23}, "notes_on_the_results": {"notes": ["With a gap as narrow as this crystal's, r²SCAN can put the wrong valley lowest, as it does in Ge.", "Through its 9 Se, Y shares faces with 4 Y, edges with 8 Y, and corners with 4 Y.", "Another structure of this formula, one from the Materials Project in space group Immm, lies 8 meV per atom above the crystal.", "The relaxed crystal is itself among the listed phases, one built by analogy with a form of PmSe₂.", "No moments survive from a start with parallel spins.", "The band gap is indirect, from the zone-boundary point k = (0.5, 0.5, −0.5) to Γ. The least direct gap lies at Γ. Here k is in the reciprocal axes of the conventional cell.", "In r²SCAN, a gap as narrow as this crystal's is often half the real one, or less."]}, "run_times": {"relaxation_and_ground_state": ["The learned potential PET-MAD, first guess at the structure, which DFT may not use (12 atoms): 21 s on 4 vCPUs (AMD EPYC).", "r²SCAN single point, 4 runs (12 atoms): from 8 s (48 k-points, light settings) to 14 s (48 k-points, spin-polarised, light settings) on 4 vCPUs (AMD EPYC), summing to 49 s.", "r²SCAN single point (12 atoms, 192 k-points): 11 s on 16 vCPUs (AMD EPYC).", "r²SCAN relaxation (12 atoms, 72 k-points, 7 steps): 13 s on 16 vCPUs (AMD EPYC).", "r²SCAN single point with band energies, 2 runs (12 atoms, 80 k-points): 8 s (bands at 42 k-points) and 19 s (bands at 139 k-points) on 16 vCPUs (AMD EPYC).", "r²SCAN single point with band energies, 4 runs (12 atoms, 80 k-points): from 14 s (bands at 12 k-points) to 21 s (bands at 30 k-points) on 4 vCPUs (AMD EPYC), summing to 70 s.", "Together these used 23 vCPU-minutes."]}}